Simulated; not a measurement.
{"formula": "Ba2Cu2US5", "space_group": "C2/m", "property": "orbital make-up of the electronic states", "method": {"name": "r²SCAN, with Löwdin's projections of the states", "program": "our DFT code", "known_error": "In our tests on 61 crystals, our DFT code and VASP agreed within 0.05 eV on a centre and 1 point on a share nine times in ten, but another choice of orbitals often changes a share by 10 to 60% of itself, and typically moves a centre by 0.1 eV, or by 0.3 for an early metal's d and 0.7 for a metal's p."}, "notes": ["Our DFT code projects the states on free atoms' orbitals, made orthogonal by Löwdin's method, and our own script averages over energy, so counts and shares are approximate.", "A shell's centre is the mean energy of the middle 80% of its filled states, over all its element's atoms, and its marks are the means around their 10% and 90% points. Its count includes its share of the bonds, so a formally empty shell has one too.", "Energies are from the valence-band top, and states are counted down to −12 eV, or −17 for Ba 5p, U 6d and S 3p. A shell may have gaps between its marks, so its centre is a mean and needn't be a level. Weight in a distant band can pull a mark far out, and the centre too.", "In reality the 5f states of U are much changed by spin–orbit coupling and by correlation, which are left out, so their figures are only a rough guide.", "The shares of the highest filled and the lowest empty state are means over any states that are degenerate with them. Those within 0.3 eV can differ, since a flatter band nearby can outweigh that state.", "The rest of the states lies in shells that aren't named, such as most elements' outer s, or in no orbital, as between the atoms. Most metals' empty p shells aren't projected on, so their neighbours' counts and shares take in part of that weight.", "The empty d shell of Ba is projected on for the shares, and not for the counts.", "The d shells of Ba and U are wide enough to take in part of the neighbours' states, so their weight in the filled states can be too high.", "These states are calculated without spin–orbit coupling, which would split Ba 5p.", "The remaining notes are on the crystal's structure and ground state.", "A partly filled 5f shell has several states in r²SCAN, and a calculation can end in one that is up to 0.1 eV per atom above the lowest, with another gap and another ranking of the magnetic orders.", "The ground state's moments on uranium are the spins alone, without the orbital moments that spin–orbit coupling brings. The real moments on uranium, and their order, may be quite different, or they may vanish.", "r²SCAN puts the filled 5f levels of uranium too high and the empty ones too low, so the real gap may be much wider than r²SCAN's.", "r²SCAN can choose the wrong magnetic order, or give one to a crystal that really has none."], "caution": "The crystal's structure or ground state is in some doubt; see the notes after the results.", "structure": {"cell": {"a": 13.632, "b": 4.087, "c": 9.367, "beta": 115.99}, "sites": [["Ba", "4i", 0.1765, 0, 0.6991], ["Cu", "4i", 0.4474, 0, 0.7022], ["U", "2a", 0, 0, 0], ["S", "2d", 0, 0.5, 0.5], ["S", "4i", 0.1433, 0, 0.3071], ["S", "4i", 0.3888, 0, 0.0653]], "relaxed_in": "r²SCAN", "starting_structure": "a calculated one from the Materials Project"}, "values": {"filled_shells": {"Ba 5p": {"electrons_per_atom": 6.0, "centre_eV": -13.39, "lower_mark_eV": -14.2, "upper_mark_eV": -12.4}, "Cu 3d": {"electrons_per_atom": 9.7, "centre_eV": -2.43, "lower_mark_eV": -4.1, "upper_mark_eV": -1.2}, "U 6d": {"electrons_per_atom": 2.5, "centre_eV": null, "lower_mark_eV": null, "upper_mark_eV": -1.9}, "U 5f": {"electrons_per_atom": 2.9, "centre_eV": -0.96, "lower_mark_eV": -3.3, "upper_mark_eV": -0.3}, "S 3p": {"electrons_per_atom": 5.0, "centre_eV": -3.51, "lower_mark_eV": -5.1, "upper_mark_eV": -1.4}}, "shares_within_0.3_eV_of_the_valence_band_top_percent": {"U 5f": 80, "S 3p": 11, "U 6d": 3, "Cu 3d": 3, "Ba 5d": 1, "the rest": 2}, "shares_within_0.3_eV_of_the_conduction_band_bottom_percent": {"U 5f": 76, "S 3p": 12, "Ba 5d": 4, "Cu 3d": 2, "U 6d": 1, "the rest": 4}, "shares_of_the_highest_filled_state_percent": {"U 5f": 81, "S 3p": 15, "Cu 3d": 2, "the rest": 1}, "shares_of_the_lowest_empty_state_percent": {"U 5f": 77, "S 3p": 11, "Ba 5d": 6, "Cu 3d": 2, "the rest": 5}, "other_spins_edge_below_the_valence_band_top_eV": 0.53, "other_spins_edge_above_the_conduction_band_bottom_eV": 0.33, "top_and_bottom_have_opposite_spins": false}, "ground_state": {"method": "r²SCAN", "program": "our DFT code", "energy_above_hull_meV_per_atom": 0, "magnetic_order": "ferromagnetic", "kind_of_order_is_decided_in_this_method": false}, "notes_on_the_results": {"notes": ["Part of U 6d lies far down, among the s bands, which pull its lower mark down to −13.5 eV, and can pull its centre too, which comes out at −5.39 eV, so neither is given as a value.", "The highest energy at which Ba 5p holds most of the states is −13.10 eV, with no empty range between that and the next filled states.", "The remaining notes are on the crystal's structure and ground state.", "The magnetic order is undecided, since the lowest states are too close to rank with confidence.", "The magnetic order is in doubt, since the runs that ranked the orders may have filled the orbitals differently."]}, "run_times": {"this_property": ["Our DFT code, r²SCAN single point with density of states, 2 runs (10 atoms, 8×8×8 k-mesh, 15×15×15 k-mesh for the density of states, spin-polarised): 3.9 to 4.0 min each on 16 vCPUs (AMD EPYC).", "Of these, the runs added for the analysis of the shells (methods run: r²SCAN) used 63 vCPU-minutes.", "Of these, the runs added for the analysis of the band edges (methods run: r²SCAN) used 64 vCPU-minutes.", "A calculation may also rest on runs that weren't added for it."]}}